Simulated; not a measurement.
{"series": "A molecule parts over two of the surface's atoms (the proton's relay: none; the surface: amorphous InGaZnO₄ with 6.9 OH per nm²; the atoms to which its halves are drawn: Ga and O)", "what_changes": "the etchant", "about": "These values are gathered from the members' own records, and the series may have further members that aren't given here. A pair of members is compared in the methods that have both. The methods disagree on it if two put it in opposite orders, each by more than any stated margin, and it's otherwise too close to tell if one is within that margin. Signs are counted likewise. A percentage is null where the mean size is within the margin. Agreement between methods doesn't show that they're right.", "quantities": [{"quantity": "the largest rise on the whole way from the reactants to the products, any desorption included, in eV"}, {"quantity": "the reaction energy, in eV", "methods_and_checks": ["Plane-wave PAW DFT on slabs in the DFT code, with no zero-point terms. A learned potential proposed the structures, r²SCAN+rVV10 converged them, and any other method is a single point on those. This sort of step hasn't been checked against measurements. Where 17 saddles from the same search were set against experiments, mostly for small molecules on silicon and metals, r²SCAN+rVV10's energy from the gas was off by 0.38 eV on average (70% of their mean size), and too low in 16. RPBE has no dispersion term, so can put a state that dispersion binds, as it does a large adsorbed molecule, far too high. The methods' agreement is therefore also counted without it."], "agreement": {"margin": 0.03, "all methods but RPBE": {"on_each_pair's_order": {"agree": 3, "disagree": 0}}, "all methods": {"on_each_pair's_order": {"agree": 3, "disagree": 0}}, "HSE06-D3(BJ) against r²SCAN+rVV10": {"on_each_pair's_order": {"agree": 3, "disagree": 0}, "mean_difference": 0.05, "mean_absolute_difference_as_percent_of_the_mean_size": 3.4}, "rev-vdW-DF2 against r²SCAN+rVV10": {"on_each_pair's_order": {"agree": 3, "disagree": 0}, "mean_difference": 0.157, "mean_absolute_difference_as_percent_of_the_mean_size": 8.3}, "ωB97M-V against r²SCAN+rVV10": {"on_each_pair's_order": {"agree": 3, "disagree": 0}, "mean_difference": -0.0233, "mean_absolute_difference_as_percent_of_the_mean_size": 1.6}, "RPBE against r²SCAN+rVV10": {"on_each_pair's_order": {"agree": 3, "disagree": 0}, "mean_difference": 0.56, "mean_absolute_difference_as_percent_of_the_mean_size": 29.7}}}]}